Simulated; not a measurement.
{"formula": "ScRu6P4", "space_group": "P-6m2", "property": "surface energy and work function", "of": {"face": "(2 0 -2 1)", "terminations": ["P, with Ru at 0.11 Å beneath it as cut", "P, with 2 P at 0.27 Å beneath it as cut"]}, "method": {"name": "r²SCAN on a slab", "program": "dft", "known_error": "In our r²SCAN tests, work functions were 0.2 eV too low on average and up to 0.7 (37 faces of 16 crystals), and five elements' mean surface energies within 21% of measurement; compounds' are untested."}, "notes": ["The surface stress is rough: in our test on one face of a metal, it went from 0.8 to 1.9 N/m with the mesh and the thickness.", "The cut breaks 18.5 Ru–P (2.29 to 2.47 Å), 15.4 Ru–Ru (2.70 to 2.82 Å), 4.6 Sc–P (2.87 Å), 4.6 Sc–Ru (2.97 Å) and 1.5 Sc–Sc (3.65 Å) bonds per nm², for the two new faces together.", "The slab's two sides differ, so its energy and stress are their means, and any pair of numbers is in the order of the terminations.", "The slab is bare and stoichiometric. A learned potential (PET-OMat) chose its cut and starting positions, from which r²SCAN relaxed it, with its middle held. A reconstruction may have been missed, and no other thickness was tried."], "values": {"mean_surface_energy_J_per_m2": 2.01, "work_function_eV": [4.52, 4.6], "mean_tensile_surface_stress_averaged_over_directions_N_per_m": 2.4, "outer_atoms_move_out_from_slab_middle_A": [{"P": -0.14}, {"P": -0.12}]}, "structure": {"cell": {"a": 6.89, "c": 3.648}, "sites": [["Sc", "1a", 0, 0, 0], ["Ru", "3j", 0.5359, 0.4641, 0], ["Ru", "3k", 0.1968, 0.8032, 0.5], ["P", "1c", "1/3", "2/3", 0], ["P", "3k", 0.8141, 0.1859, 0.5]], "relaxed_in": "r²SCAN", "starting_structure": "a calculated one from the Materials Project", "slab": {"atoms": 55, "thickness_A": 11.5, "surface_cell": {"a": 6.89, "b": 10.03, "gamma": 69.9}}}, "ground_state": {"method": "r²SCAN", "program": "dft", "energy_above_hull_meV_per_atom": 0, "magnetic_order": "none"}, "notes_on_the_results": {"notes": ["Another cut of this face gives 2.09 J/m², as the mean of its two sides."]}, "run_times": {"this_property": ["The learned potential PET-OMat, first guess at the structure, which DFT may not use (11 atoms): 11 s on 4 vCPUs (AMD EPYC).", "The learned potential PET-OMat, screening and relaxations of candidate slabs, 3 runs (at most 112 atoms): from 28 s (1 face) to 3.8 min (10 faces) on 16 vCPUs (AMD EPYC), summing to 6.0 min.", "r²SCAN relaxation in a fixed cell, 5 runs (cell with vacuum): from 36 s (33 atoms, 36 k-points, 6 steps) to 13 min (110 atoms, 12 k-points, 13 steps) on 16 vCPUs (Intel Xeon), summing to 19 min.", "r²SCAN single point, 8 runs: from 33 s (22 atoms, 704 k-points) to 11 min (110 atoms, 24 k-points, cell with vacuum) on 16 vCPUs, summing to 20 min.", "r²SCAN single point, 2 runs (11 atoms): 37 s (1,152 k-points) and 2.1 min (1,320 k-points) on 4 vCPUs (Intel Xeon).", "Together these used 12 vCPU-hours.", "These runs were for 5 cuts of its faces together."]}}